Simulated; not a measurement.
{"formula": "ScNi2B", "space_group": "P6_222", "property": "optical response and colour of a metal", "method": {"name": "r²SCAN", "program": "dft", "known_error": "In our tests on 21 metals, its reflectance near 633 nm missed the measured one by 4 percentage points in the median, but by 19 to 28 in copper, TiN and AuAl₂, and in an earlier test by 38 in VN."}, "notes": ["The spectrum is that of independent particles, without local fields or spin–orbit coupling. The free electrons' damping isn't calculated, but taken as 0.1 eV. The transitions between bands are smeared by 0.1 eV, and their lifetimes, which would smooth peaks and dips, are left out.", "A reflectance is a flat surface's at normal incidence, and the colour is that of its mirror reflection in daylight. They and ε are means over polarisations. The film is free-standing and has that mean ε, and the sunlight is AM1.5G. The sphere is far smaller than the wavelength, and a value for a range is a mean over photon energy."], "caution": "Some of these results are doubtful; see the notes after them.", "values": {"unscreened_plasma_energy_of_free_electrons_eV": null, "polarisation_of_plasmon_and_onset": "none, as they are those of the mean ε", "lowest_plasmon_eV": null, "interband_onset_eV": null, "reflectance_percent": {"450 nm": 53, "550 nm": 50, "633 nm": 53, "650 nm": 54}, "permittivity_at_633_nm": {"ε1": 1.4, "ε2": 21}, "interband_ε2": {"0.5 eV": 65, "0.75 eV": 57, "1 eV": 29, "1.25 eV": 26, "1.5 eV": 30, "2 eV": 20, "3 eV": 16, "5 eV": 10}, "colour_CIELAB": {"L*": 77, "a*": 2, "b*": -2, "C*": 2}, "sunlight_absorbed_by_an_opaque_piece_percent": 45, "daylight_through_a_10_nm_film_percent": 23, "width_of_hyperbolic_range_eV": 0.0, "absorption_of_a_small_sphere_in_water_um2_per_um3": {"400 to 700 nm": 13, "700 to 1350 nm": 4.3}, "mean_interband_ε2_from_800_to_2500_nm": 40}, "structure": {"cell": {"a": 4.847, "c": 7.1}, "sites": [["Sc", "3c", 0.5, 0, 0], ["Ni", "6i", 0.1428, 0.2856, 0], ["B", "3d", 0.5, 0, 0.5]], "relaxed_in": "r²SCAN", "starting_structure": "a calculated one from the Alexandria database"}, "ground_state": {"method": "r²SCAN", "program": "dft", "energy_above_hull_meV_per_atom": 32, "magnetic_order": "none"}, "notes_on_the_results": {"notes": ["In this method it is a semimetal, whose few free carriers depend on how the Fermi level is smeared. Their plasma energy comes out about 1.3 eV (1.1 across c and 1.6 along c), which is too rough to count as a value, and the plasmon gets none either.", "Up to 8 eV, the mean ε₂ of the transitions between bands has local peaks of 70 at 0.6 eV and 10 at 5.1 eV. It is already over 1 at 0.3 eV, the lowest energy that is looked at, so no onset is given.", "At 633 nm, depending on the polarisation, it reflects 55% across c and 50% along c, a contrast of 4 points by the unrounded values.", "The absorption of a small sphere of it in water has no strong, clear peak between 0.5 and 5 eV, but rises to 44 μm² per μm³ by 5 eV. The sphere's plasmon needs ε₁ near −3.5 and a small ε₂.", "From 2.56 eV to 3.04 eV, ε₁ is negative for one polarisation and positive for another, and that is the widest of several such stretches. But to count as hyperbolic it has to be larger in size than ε₂ in both, and no such range is 0.05 eV wide. Within that stretch it comes nearest at 2.92 eV, where ε is −2.3 + 15i across c and 2.0 + 17i along c.", "The remaining notes are on the crystal's structure and ground state.", "The ground state's bands, in r²SCAN, touch or overlap only slightly, and that functional can close a real gap."]}, "run_times": {"this_property": ["r²SCAN single point with independent-particle optics (12 atoms, 486 k-points, 169 bands, k·p interpolation between the k-points): 2.1 min on 4 vCPUs (AMD EPYC)."]}}